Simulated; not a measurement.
{"formula": "Cu2BeSiTe4", "space_group": "I-42m", "property": "large polarons", "method": {"name": "r²SCAN+rVV10, by Fröhlich's model and Feynman's solution of it, from the band masses, the Born charges and the vibrations at Γ, with the response to a field in r²SCAN", "program": "dft", "known_error": "In our tests on six simple semiconductors and halides, the electrons' coupling lay within 20% of the value that follows from measurements in five (listed by Devreese, arXiv:cond-mat/0004497) and was half of it in CuCl (whose measured phonon we took from memory), and holes, edges of d or f bands and compounds of Pb, Bi or Po weren't tested."}, "notes": ["Spin–orbit coupling is left out. Where an edge is made of the levels of Te, other than s levels, it can change that carrier's mass severalfold, and the other values change with the mass.", "Masses are in electron masses, at the polar phonons' energy from each band edge, and α is the Fröhlich coupling. The model leaves out short-range forces, which can trap a carrier whatever its α.", "Here k is in the reciprocal vectors of the cell that is given.", "The remaining notes are on the crystal's structure and ground state.", "The ground state's two gaps alone don't show whether spin–orbit coupling has inverted the bands.", "r²SCAN+rVV10 puts Cu's and Ag's filled d levels too high, so such a compound's gap is typically 0.6 to 1.1 eV too narrow, and can close.", "With spin–orbit coupling a gap in r²SCAN+rVV10 is usually too narrow, unless the bands are inverted, so it needn't be nearer the real one than the gap without."], "caution": "Some of these results are doubtful; see the notes after them.", "values": {"electron_frohlich_coupling": 0.09, "electron_polaron_binding_meV": 3.7, "electron_polaron_mass_m_e": 0.27, "hole_frohlich_coupling": 0.107, "hole_polaron_binding_meV": 4.4, "hole_polaron_mass_m_e": 0.32, "mean_longitudinal_polar_phonon_meV": 42}, "structure": {"cell": {"a": 5.786, "c": 11.838}, "sites": [["Cu", "4d", 0, 0.5, 0.25], ["Be", "2a", 0, 0, 0], ["Si", "2b", 0, 0, 0.5], ["Te", "8i", 0.244, 0.244, 0.1245]], "relaxed_in": "r²SCAN+rVV10", "starting_structure": "a calculated one, made by putting other elements into a structure from the Materials Project or the Crystallography Open Database and relaxing it with the learned potential PET-OMat"}, "ground_state": {"method": "r²SCAN+rVV10", "program": "dft", "energy_above_hull_meV_per_atom": 33, "magnetic_order": "none"}, "notes_on_the_results": {"notes": ["ε∞ is 10.71 and ε₀ is 11.9, and 1/ε∞ − 1/ε₀, as a mean over directions, is 0.00968. The longitudinal polar modes that screen most lie between 40 and 58 meV.", "Electrons, at the zone-boundary point k = (0.5, 0.5, 0): the conductivity mass is 0.26, and α uses ⟨√m⟩² = 0.27. Summed over the polar modes, α is 0.09, and with a mean phonon of 42 meV the length √(ħ/2mω) is 18.6 Å. The polaron is bound by 3.7 meV, and its mass is 0.27.", "Holes, at Γ: the conductivity mass is 0.32, and α uses ⟨√m⟩² = 0.35, over 2 bands. Summed over the polar modes, α is 0.11, and with a mean phonon of 42 meV the length √(ħ/2mω) is 16.1 Å. The polaron is bound by 4.4 meV, and its mass is 0.32. By direction and band, the masses run from about 0.10 to 2.6 or more, so one mass stands for them only roughly.", "With so narrow a calculated gap, ε∞ and a light band's mass can be far off, and the polarons' values with them.", "Spin–orbit coupling more than halves the gap in r²SCAN+rVV10, so these values, which leave it out, may be far off."]}, "run_times": {"this_property": ["r²SCAN+rVV10 finite-difference Γ-point phonons with their ground state (8 atoms, 200 k-points): 5.7 min on 4 vCPUs (Intel Xeon Platinum 8488C).", "r²SCAN DFPT permittivity and Born charges with their ground state (8 atoms, 200 k-points, further k-points of its own for the field's response): 3.0 min on 4 vCPUs (Intel Xeon 6975P-C).", "r²SCAN+rVV10 single point with band energies, 2 runs (8 atoms, 147 k-points): 24 s (bands at 42 k-points) and 26 s (bands at 49 k-points) on 4 vCPUs (AMD EPYC).", "Together these used 38 vCPU-minutes."]}}